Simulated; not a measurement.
{"formula": "CaInI4", "space_group": "C2/m", "property": "relaxed structure and formation energy", "method": {"name": "r²SCAN+rVV10", "program": "our DFT code", "known_error": "On layered crystals in our tests, it missed measured formation enthalpies by 0.08 eV per atom and volumes by 1.9% on average. Its competing phases and elements may have used any of our builds. Put on one zero, their energies agreed within 0.13 meV per atom in nine of ten, but about one magnetic run in fifty ended in another state."}, "notes": ["A learned potential took the relaxation's first steps, and DFT finished it. No distortion of lower symmetry was looked for, except any that an order of spins or orbitals brings, so the crystal may be unstable against one.", "The values with spin–orbit coupling rest on a further run, with no atom moved. All the others leave it out. In our tests on six compounds, our DFT code and VASP differed by 0.01 eV per atom on average in the coupling's effect on the formation energy.", "The hull is built from a list of measured and predicted phases of these elements, in the same method. Most of those were relaxed by a learned potential and then loosely by DFT, which in a few left the potential's cell as it was.", "The states at the Fermi level are averaged over about 0.1 eV.", "A label such as I1 counts that element's sites, in the structure's order.", "The formation energy is relative to fcc Ca, fcc In and solid I₂.", "Our list of phases has no other structure of this formula, so none was compared."], "caution": "Some of these results are doubtful; see the notes after them.", "values": {"formation_energy_eV_per_atom": -1.155, "energy_above_hull_meV_per_atom": 63, "cohesive_energy_eV_per_atom": 2.93, "band_gap_eV": 0.0, "states_at_fermi_level_per_eV_per_atom": 0.55, "unenhanced_sommerfeld_coefficient_mJ_per_K2_per_mol_of_atoms": 1.3, "density_g_per_cm3": 4.7, "volume_Å3_per_atom": 39.0, "magnetic_order": "none", "formation_energy_with_spin_orbit_eV_per_atom": -1.141, "band_gap_with_spin_orbit_eV": 0.0, "states_at_fermi_level_with_spin_orbit_per_eV_per_atom": 0.55, "dimensions_of_bonding": 2, "is_polar": false, "nearest_neighbours_Å": {"Ca–I": 3.1, "In–I": 3.12}, "neighbours": {"Ca": "6 I (4 at 3.10 and 2 at 3.14 Å) [CaI₆ octahedron]", "In": "6 I (4 at 3.12 and 2 at 3.14 Å) [InI₆ octahedron]", "I1": "2 In at 3.12 Å and 1 Ca at 3.14 Å", "I2": "2 Ca at 3.10 Å and 1 In at 3.14 Å"}, "lowest_mixture_of_other_formulas": [{"formula": "CaI2", "space_group": "P-3m1", "share_of_atoms": 0.5, "formation_energy_eV_per_atom": -1.849, "structure_is_from": "the Materials Project"}, {"formula": "In2I3", "space_group": "P2_12_12_1", "share_of_atoms": 0.278, "formation_energy_eV_per_atom": -0.566, "structure_is_by_analogy": true}, {"formula": "InI3", "space_group": "C2/m", "share_of_atoms": 0.222, "formation_energy_eV_per_atom": -0.614, "structure_is_by_analogy": true}], "energy_above_that_mixture_meV_per_atom": 63}, "structure": {"cell": {"a": 15.891, "b": 4.321, "c": 7.789, "beta": 118.96}, "sites": [["Ca", "2a", 0, 0, 0], ["In", "2d", 0, 0.5, 0.5], ["I", "4i", 0.1307, 0, 0.7995], ["I", "4i", 0.3712, 0, 0.7037]], "relaxed_in": "r²SCAN+rVV10", "before_relaxation": {"source": "a calculated one from the Alexandria database", "space_group": "C2/m", "cell": {"a": 17.044, "b": 4.46, "c": 7.897, "beta": 117.38}, "sites": [["Ca", "2a", 0, 0, 0], ["In", "2d", 0, 0.5, 0.5], ["I", "4i", 0.1191, 0, 0.7907], ["I", "4i", 0.3822, 0, 0.7165]]}}, "notes_on_the_results": {"notes": ["Through its 6 I, Ca shares edges with 2 Ca and 4 In. Through its 6 I, In shares edges with 4 Ca and 2 In.", "The strongest bonds, judged by their lengths, form layers, and the shortest contact between those is I–I at 4.16 Å.", "No lower state came from starting with parallel or opposed spins. The first, coarse run had moments, which died in the relaxation.", "In our runs, under 1% of the halogen-rich crystals that began from a measured structure were metals without moments. So the real crystal may distort, split its valences or take moments, and have a gap, though HSE06 seldom opened one in such a metal's own structure."]}, "run_times": {"relaxation_and_ground_state": ["The learned potential PET-MAD, first guess at the structure, which DFT may not use (6 atoms): 9 s on 4 vCPUs (AMD EPYC).", "Our DFT code, r²SCAN+rVV10 single point, 4 runs (6 atoms): from 11 s (96 k-points, light settings) to 31 s (96 k-points, spin-polarised, light settings) on 4 vCPUs (Intel Xeon), summing to 74 s.", "Our DFT code, r²SCAN+rVV10 single point, 4 runs (12 atoms, 48 k-points, spin-polarised, light settings): 6 to 13 s each on 16 vCPUs, summing to 42 s.", "Our DFT code, r²SCAN+rVV10 relaxation, 3 runs (6 atoms): from 28 s (160 k-points, spin-polarised, 8 steps) to 89 s (384 k-points, 6 steps) on 16 vCPUs (Intel Xeon), summing to 2.5 min.", "Our DFT code, r²SCAN+rVV10 single point with band energies (6 atoms, 200 k-points, bands at 277 k-points): 14 s on 16 vCPUs (Intel Xeon).", "Our DFT code, r²SCAN+rVV10 single point with density of states (6 atoms, 108 k-points, 864-point k-mesh for the density of states): 13 s on 16 vCPUs (Intel Xeon).", "Our DFT code, r²SCAN+rVV10+SOC single point with density of states (6 atoms, 108 k-points, 864-point k-mesh for the density of states): 25 s on 16 vCPUs (Intel Xeon).", "Together these used 70 vCPU-minutes."]}}